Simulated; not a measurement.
{"formula": "KBePO4", "space_group": "Pna2_1", "property": "point defect", "of": {"defect": "Cl on O's site", "site": ["O", "4a", 0.2474, 0.043, 0.2255]}, "method": {"name": "HSE06 supercell at one k-point, with the atoms held where r²SCAN left them after a search in PBEsol, and corrected for its size", "program": "VASP 6.6.1, with our DFT code for the band gap and the permittivities, and pydefect 0.10.1 for the correction"}, "notes": ["The remaining notes are on the crystal's structure and ground state.", "The gap in r²SCAN is typically 20 to 30% too narrow, by our tests."], "caution": "Some of these results are doubtful; see the notes after them.", "structure": {"cell": {"a": 8.342, "b": 8.503, "c": 4.93}, "sites": [["K", "4a", 0.0019, 0.2133, 0], ["Be", "4a", 0.1836, 0.4113, 0.5112], ["P", "4a", 0.191, 0.5813, 0.0126], ["O", "4a", 0.009, 0.5914, 0.0126], ["O", "4a", 0.241, 0.2388, 0.6096], ["O", "4a", 0.2474, 0.043, 0.2255], ["O", "4a", 0.2486, 0.4513, 0.2085]], "relaxed_in": "r²SCAN", "starting_structure": "a measured one from the Crystallography Open Database"}, "values": {"host_band_gap_eV": 7.21, "stable_charges": [1, -1], "transition_levels": [{"charges": "+1/-1", "above_valence_band_eV": 4.58, "below_conduction_band_eV": 2.63}]}, "ground_state": {"method": "r²SCAN", "program": "our DFT code", "energy_above_hull_meV_per_atom": 0, "magnetic_order": "none"}, "notes_on_the_results": {"notes": ["Charges from +1 to −1 were calculated, in a supercell of 56 atoms whose images lie 9.7 Å apart. There, at one mean-value k-point, away from Γ, VASP relaxed 14 defect structures with PBEsol, and then, with r²SCAN, the best at each charge that the defect held. A relaxation stops, often at its first step in the second functional, once it is predicted to gain under 4 meV more in the first or 8 meV in the second, and that gain is counted. One that runs out of steps may have up to 50 meV left. The size correction (after Kumagai and Oba) uses a static permittivity of 6.0 to 7.0 by axis. Of three sites it is on the one that is lowest at a charge of +1, by 0.06 and 0.44 eV in PBEsol. Its other charges were started only there, and on another site its levels may differ. Of the four sites that O has, only three were calculated.", "VASP then ran HSE06 on three of the defect's structures and on the perfect cell, with the atoms held. Those are the states that were stable in r²SCAN or might become so, and the hybrid hasn't tested any other charge. The valence-band top is the perfect cell's highest level, moved by r²SCAN's step from its k-point to the true top, and the gap of 7.2 eV is HSE06's by our DFT code.", "As the Fermi level rises through the gap, the defect's charge goes from +1 to −1. (+1/−1) lies 4.58 eV above the valence-band top and 2.63 eV below the conduction-band bottom. It takes more than one electron at once (negative U), and there the charge 0 lies 0.14 eV higher.", "Counting from the valence-band top, the study from r²SCAN's energies, in the same gap, has (+1/−1) at 4.52 eV.", "At a charge of +1, it has 1 P at 2.07 Å, 1 Be at 2.31 Å and 1 K at 2.80 Å, where O had 1 P at 1.54 Å, 1 Be at 1.64 Å and 1 K at 2.74 Å, and lies 0.5 Å off the site. At a charge of −1, it has 1 Be at 2.14 Å and 3 K at 2.75 to 2.98 Å, where O had 1 P at 1.54 Å, 1 Be at 1.64 Å and 1 K at 2.74 Å (of which 1 P is now 3.21 Å away), and lies 2.0 Å off the site.", "At a charge of +1, HSE06 leaves a force of 0.8 eV/Å, net of any in the perfect cell, on an atom, so that state might gain up to some tenths of an eV by relaxing.", "At a charge of −1 at least one starting structure didn't settle, or rearranged the whole cell, and is left out.", "At a charge of −1 it has moved so far that it is really an interstitial beside a vacancy. Only the nearest neighbours are listed, so longer bonds may be left out.", "HSE06 often makes so wide a gap too narrow, by a few tenths of an eV or, in the widest, by over 2 eV, so levels may lie further from one edge or both than is given, and one just inside the true gap may be missed."], "on_the_method": {"known_error": "Twenty donors' levels were 0.13 eV from measured ones on average, but the eight deeper than 0.1 eV were 0.3 off and the worst 1.2."}}, "run_times": {"this_property": ["Our DFT code, r²SCAN single point (28 atoms, 24 k-points): 12 s on 4 vCPUs (AMD EPYC).", "Our DFT code, HSE06 single point (28 atoms, 16 k-points): 62 s on 16 vCPUs (AMD EPYC).", "Our DFT code, r²SCAN single point with band energies (28 atoms, 54 k-points, bands at 4 k-points): 21 s on 4 vCPUs (AMD EPYC).", "Our DFT code, r²SCAN DFPT Γ-point phonons, permittivity and Born charges with their ground state (28 atoms, 24 k-points, further k-points of its own for the field's response): 67 s on 16 vCPUs (AMD EPYC).", "pydefect, finite-size charge corrections, 15 runs: 1 to 3 s each on 4 vCPUs, summing to 27 s.", "Its runs, timed or not, include those on the perfect crystal, and the semilocal search for the defect's structures."]}}